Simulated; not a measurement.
{"formula": "Zn3Se2S", "space_group": "Cc", "property": "point defect", "of": {"defect": "S on Zn's site", "site": ["Zn", "4a", 0.0186, 0.4165, 0.0135]}, "method": {"name": "r²SCAN supercell at one k-point, searched from several starting structures in PBEsol, corrected for its size, and set against HSE06's band edges", "program": "VASP 6.6.1, with our DFT code for the band edges and the permittivity, and pydefect 0.10.1 for the correction"}, "notes": ["Charges from +4 to −2 were calculated, in a supercell of 48 atoms whose images lie 10.4 Å apart. There, at one mean-value k-point, away from Γ, VASP relaxed 25 defect structures with PBEsol, and then, with r²SCAN, the best at each charge that the defect held. A relaxation stops, often at its first step in the second functional, once it is predicted to gain under 4 meV more in the first or 8 meV in the second, and that gain is counted. One that runs out of steps may have up to 50 meV left. The size correction (after Kumagai and Oba) uses a static permittivity of 9.2. Of three sites it is on the one that is lowest at a charge of +4, by 0.03 and 0.23 eV in PBEsol. Its other charges were started only there, and on another site its levels may differ.", "The remaining notes are on the crystal's structure and ground state.", "The gap in r²SCAN is typically 20 to 30% too narrow, by our tests."], "caution": "Some of these results are doubtful; see the notes after them.", "values": {"host_band_gap_eV": 2.67, "stable_charges": [2, 1, 0, -1, -2], "transition_levels": [{"charges": "+2/+1", "above_valence_band_eV": 0.1, "below_conduction_band_eV": 2.58}, {"charges": "+1/0", "above_valence_band_eV": 0.53, "below_conduction_band_eV": 2.14}, {"charges": "0/-1", "above_valence_band_eV": 1.59, "below_conduction_band_eV": 1.08}, {"charges": "-1/-2", "above_valence_band_eV": 1.85, "below_conduction_band_eV": 0.82}], "formation_energy_with_fermi_level_at_valence_band_top_eV": {"+2": 1.99, "+1": 2.08, "0": 2.61, "-1": 4.21, "-2": 6.05}, "formation_energy_with_fermi_level_in_mid_gap_eV": 2.61, "growth_for_these_energies": {"favours_the_defect": "most", "chemical_potentials_from_elements_at_0_K_eV": {"S": -0.26, "Zn": -1.7}, "in_equilibrium_with": ["the phases into which the crystal would decompose, in its place", "elemental Se", "solid ZnS from the Materials Project", "solid ZnSe from the Materials Project"]}, "opposite_growth": {"chemical_potentials_from_elements_at_0_K_eV": {"S": -1.96, "Zn": 0.0}, "in_equilibrium_with": ["the phases into which the crystal would decompose, in its place", "elemental Zn", "solid ZnS from the Materials Project"], "adds_to_formation_energy_eV": 3.4}, "unpaired_electrons": {"+2": 0, "+1": 1, "0": 0, "-1": 1, "-2": 0}, "capture_of_a_carrier": {"charge_before": -1, "captures": "hole", "zero_phonon_line_eV": 1.59, "relaxation_energy_eV": 0.8, "mean_phonon_energy_meV": null, "huang_rhys_factor": null, "classical_barrier_to_nonradiative_capture_eV": null, "emission_peak_if_radiative_eV": 0.79, "emission_width_at_300_K_eV": 0.48}}, "structure": {"cell": {"a": 6.825, "b": 11.823, "c": 6.822, "beta": 109.44}, "sites": [["Zn", "4a", 0, 0.0775, 0], ["Zn", "4a", 0.0034, 0.2432, 0.513], ["Zn", "4a", 0.0186, 0.4165, 0.0135], ["Se", "4a", 0.3817, 0.084, 0.1335], ["Se", "4a", 0.3826, 0.2521, 0.6334], ["S", "4a", 0.3823, 0.4187, 0.1342]], "relaxed_in": "r²SCAN", "starting_structure": "a calculated one from the Alexandria database"}, "ground_state": {"method": "r²SCAN", "program": "our DFT code", "energy_above_hull_meV_per_atom": 5, "magnetic_order": "none"}, "notes_on_the_results": {"notes": ["Aligned by the mean electrostatic potential, HSE06's valence-band top lies 0.36 eV below r²SCAN's, and its conduction-band bottom 0.21 eV above r²SCAN's, whose gap is 2.10 eV with the supercell's settings. Unless it is said below, a deep level stays put while those edges move, so its depth changes by that edge's shift.", "At a charge of +2, it has 3 Se at 2.37 to 2.42 Å and 1 S at 2.71 Å, where Zn had 1 S at 2.34 Å and 3 Se at 2.45 Å. At a charge of +1, with one unpaired electron and 67% of the atoms' spin on two S and one Se, it has 3 Se at 2.36 to 2.50 Å, where Zn had 1 S at 2.34 Å and 3 Se at 2.45 Å (of which 1 S is now 3.02 Å away), and lies 0.5 Å off the site. At a charge of 0, it has 3 Se at 2.39 to 2.50 Å, where Zn had 1 S at 2.34 Å and 3 Se at 2.45 Å (of which 1 S is now 3.25 Å away), and lies 0.9 Å off the site. At a charge of −1, with one unpaired electron and 47% of the atoms' spin on one S, it has 1 S at 2.10 Å and 1 Zn at 2.47 Å, where Zn had 1 S at 2.34 Å and 3 Se at 2.45 Å (of which 3 Se are now 2.90 to 3.42 Å away), and lies 1.3 Å off the site, and one S atom has moved 0.8 Å away from the defect's site. At a charge of −2, it has 1 S at 2.11 Å and 1 Zn at 2.28 Å, where Zn had 1 S at 2.34 Å and 3 Se at 2.45 Å (of which 3 Se are now 2.89 to 3.50 Å away), and lies 1.5 Å off the site, and one S atom has moved 1.0 Å away from the defect's site.", "These energies put the crystal 5 meV per atom above its competing phases of other formulas, which is within the functional's error, so it is taken as level with them, which narrows the chemical potentials' range or fixes them.", "At a charge of −1 the defect can capture a hole from the valence-band top, which frees 1.59 eV. The atoms then rearrange, by 14.9 amu^½ Å in mass-weighted distance, and give 0.80 eV to phonons, so the emission peaks at 0.79 eV. Of that relaxation, 0.08 eV is the correction for the cell's size, mostly for the ions' polarisation beyond it. The motion and its forces are only those within the cell. An atom moves by 1.5 Å or more, so that distance is too long if a like site lies nearer. By the forces that set off that motion, the phonons' mean energy is 11 meV, and so the Huang–Rhys factor is 73. That makes the band 0.22 eV wide at half its height in the cold, and 0.48 eV at 300 K. The two states' parabolas cross 0.19 eV up, which is the classical barrier to capture without light. Any error in HSE06's gap passes into these energies. One pair of parabolas doesn't describe so long a move, so the phonons' energy, the Huang–Rhys factor and the barrier can't be trusted. In our tests in GaN, this method's emission peaks were 0.15 to 0.9 eV too low.", "That near the valence-band top, and at so high a charge, (+2/+1) may not lie in the gap at all, given the error of the correction for the cell's size.", "The level (+2/+1) lies inside r²SCAN's own valence band, and would leave the gap if it moved with that edge to HSE06's. Only the nearest neighbours are listed, so longer bonds may be left out. HSE06 often makes so wide a gap too narrow, by a few tenths of an eV or, in the widest, by over 2 eV, so levels may lie further from one edge or both than is given, and one just inside the true gap may be missed. The edges' error also passes into the formation energies of charged states, and of those with a shallow or localised carrier."], "on_the_method": {"known_error": "This sort of defect wasn't checked systematically, but donors' levels deeper than 0.1 eV were 0.4 eV from measured ones on average, and anion vacancies' 0.6 eV; formation energies were 0.5 eV off for Schottky and Frenkel pairs, nearly all in halides, and a like calculation of neutral oxygen vacancies was 0.8 eV off."}}, "run_times": {"this_property": ["Our DFT code, r²SCAN single point (12 atoms, 36 k-points): 8 s on 4 vCPUs (AMD EPYC 9R45).", "Our DFT code, HSE06 single point with band energies (12 atoms, 36 k-points, bands at 1 k-point): 87 s on 16 vCPUs (AMD EPYC).", "Our DFT code, r²SCAN single point with band energies (12 atoms, 80 k-points, bands at 4 k-points): 19 s on 4 vCPUs (Intel Xeon).", "Our DFT code, r²SCAN DFPT Γ-point phonons, permittivity and Born charges with their ground state (12 atoms, 4×4×4 k-mesh, 6×6×6 k-mesh for the density and further k-points of its own for the field's response): 2.6 min on 16 vCPUs (AMD EPYC).", "pydefect, finite-size charge corrections, 25 runs: 2 to 3 s each on 4 vCPUs (AMD EPYC), summing to 63 s.", "Its runs, timed or not, include those on the perfect crystal, and any on an element, but not those behind its hull of competing phases."]}}